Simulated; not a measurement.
{"formula": "Dy3Ga5O12", "space_group": "Ia-3d", "property": "Bader charges", "method": {"name": "r²SCAN, with Bader's analysis of the density", "program": "our DFT code", "known_error": "In our tests on ten compounds of lanthanides with 4f in the core, our DFT code's charge on the lanthanide was 0.03 to 0.08 e higher than VASP's, and no other element's differed by more."}, "notes": ["Sites are numbered by element in the order of the structure's list, and are given only where an element's atoms differ by 0.05 e or more.", "A Bader charge is not an oxidation state: in a salt it's usually smaller, and in an alloy it also counts how the atoms share the space.", "Our own script averages the atoms' charges, and gives any maximum of the density on a bond between two like atoms of a non-metal or metalloid to those atoms.", "The remaining notes are on the crystal's structure and ground state.", "Dy is calculated as trivalent, with its 4f electrons held in the core, so their moment and levels are left out. Its PAW file is pslibrary's, regenerated with an added f projector that was set by agreement with VASP.", "The gap in r²SCAN is usually too narrow, but the 4f levels that are left out, above all Pr's and Tb's, can really lie inside a wide gap, and make the real one narrower still."], "structure": {"cell": {"a": 12.267}, "sites": [["Dy", "24c", 0.125, 0, 0.25], ["Ga", "16a", 0, 0, 0], ["Ga", "24d", 0.375, 0, 0.25], ["O", "96h", 0.0276, 0.0556, 0.6499]], "relaxed_in": "r²SCAN", "starting_structure": "a measured one from the Crystallography Open Database"}, "values": {"mean_charges_e": {"Dy": 2.24, "Ga": 1.95, "O": -1.37}, "charges_of_unlike_sites_e": {"Ga1": 2.03, "Ga2": 1.9}, "mean_basin_volumes_Å3": {"Dy": 12.9, "Ga": 8.0, "O": 12.7}}, "ground_state": {"method": "r²SCAN", "program": "our DFT code", "energy_above_hull_meV_per_atom": 0, "magnetic_order_without_4f_moments": "none"}, "run_times": {"this_property": ["Our DFT code, r²SCAN single point with Bader charges (80 atoms, 4×4×4 k-mesh): 55 s on 16 vCPUs (Intel Xeon)."]}}